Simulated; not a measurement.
{"formula": "LiNb5O8", "space_group": "P2_1/c", "property": "refractive index and optical absorption", "method": {"name": "r²SCAN by independent particles, moved to HSE06's gap, without excitons, local fields, phonons or spin–orbit coupling", "program": "dft"}, "caution": "Some of these results are doubtful; see the notes after them.", "values": {"refractive_index_at_589_nm": null, "onset_of_direct_absorption_at_1_per_μm_eV": null}, "structure": {"cell": {"a": 8.133, "b": 9.724, "c": 10.068, "beta": 109.6}, "sites": [["Li", "4e", 0.1116, 0.074, 0.4754], ["Nb", "4e", 0.1032, 0.1199, 0.8086], ["Nb", "4e", 0.1218, 0.631, 0.4815], ["Nb", "4e", 0.2914, 0.6207, 0.2923], ["Nb", "4e", 0.294, 0.1091, 0.1043], ["Nb", "4e", 0.4935, 0.1474, 0.8979], ["O", "4e", 0.0919, 0.5004, 0.6445], ["O", "4e", 0.1019, 0.2349, 0.9816], ["O", "4e", 0.1089, 0.5013, 0.1503], ["O", "4e", 0.1042, 0.7499, 0.8144], ["O", "4e", 0.2829, 0.2432, 0.2705], ["O", "4e", 0.2965, 0.7507, 0.1276], ["O", "4e", 0.4897, 0.2267, 0.0786], ["O", "4e", 0.4931, 0.5043, 0.2641]], "relaxed_in": "r²SCAN", "starting_structure": "a calculated one from the Materials Project"}, "ground_state": {"method": "r²SCAN", "program": "dft", "energy_above_hull_meV_per_atom": 124, "magnetic_order": "none"}, "notes_on_the_results": {"notes": ["The unshifted direct gap is under 0.15 eV. The dipoles grow as one over that gap, and a shift doesn't shrink them, so the absorption near the edge can be far too high. So none of the figures in these notes is given as a value.", "Optical spectrum by independent particles, in the DFT code with r²SCAN, without excitons, local fields, phonons or spin–orbit coupling. Every transition is moved up by 0.19 eV, which makes the least direct gap 0.29 eV, as in HSE06. The band gap in HSE06 is 0.23 eV, and without phonons nothing is absorbed between the two.", "The transition across r²SCAN's least direct gap, at Γ, is weak: its Kane energy 2|p|²/m is 0.09 eV, as a mean over polarisations. That is summed over the 2 transitions within about 0.03 eV of the lowest. The first one at that point whose mean Kane energy is 1 eV or more lies 1.71 eV higher.", "Averaged over polarisations, absorption reaches 1 per μm (10⁴ cm⁻¹) at 0.30 eV, which is 0.07 eV above the band gap of 0.23 eV, and 10 per μm at 0.44 eV. At 589 nm (2.10 eV) it is 32 per μm.", "The polarisations' onsets lie close together: their spread, from where one reaches 1 per μm to where all do, is 0.08 eV.", "Up to 7 eV, the mean ε₂, smoothed by 0.1 eV, has peaks of 17 at 0.5 eV, 9.1 at 2.0 eV and 6.6 at 4.5 eV.", "With the ions held, the mean permittivity is 21.25 in the static limit, for a long-wave index of 4.61 and a birefringence of 1.926. At 589 nm the mean refractive index is 2.80 (2.44 at 9° from a, 2.90 along b and 3.08 nearly perpendicular to the ab plane), with a birefringence of 0.639. That photon's energy lies above the direct gap, so the index there is the real part of a complex one, and can change fast with the wavelength. The mean index doesn't rise from 656 nm to 486, where it is 3.25 and 2.58, so it has no Abbe number.", "Sunlight (AM1.5G) offers 69.0 mA/cm² above the band gap of 0.23 eV, of which a film 500 nm thick on a mirror, with no reflection at its front, absorbs 68.9 by direct transitions. With only the radiative loss of a perfect absorber with that gap, the film's efficiency would be 2.3%.", "The shift exceeds the gap that it corrects, so the strength of the absorption near the edge is uncertain.", "The remaining notes are on the crystal's structure and ground state.", "In r²SCAN, a gap as narrow as this crystal's is often half the real one, or less."], "on_the_method": {"known_error": "Our tests don't cover a spectrum that fails its checks."}}, "run_times": {"this_property": ["HSE06 single point with band energies, 2 runs (56 atoms, 12 k-points): 50 s (bands at 8 k-points) and 60 s (bands at 5 k-points) on 32 vCPUs (AMD EPYC).", "HSE06 single point (56 atoms, 12 k-points): 47 s on 32 vCPUs (AMD EPYC).", "r²SCAN single point with independent-particle optics (56 atoms, 90 k-points, 494 bands, k·p interpolation between the k-points): 4.2 min on 16 vCPUs (AMD EPYC).", "r²SCAN single point with independent-particle optics (56 atoms, 90 k-points, 1 k-point for the optics, 164 empty bands): 2.4 min on 16 vCPUs (AMD EPYC).", "Together these used 3.2 vCPU-hours."]}}